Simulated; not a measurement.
{"formula": "Li3CmS3", "space_group": "R-3", "property": "electric field gradients and quadrupole couplings", "method": {"name": "r²SCAN", "program": "dft", "known_error": "In our tests on 74 crystals, none a known magnet or with a U, 83 quadrupole couplings lay typically 10% from the measured ones, but small ones can be far off, and in four salts with nearly degenerate d orbitals Fe's Mössbauer splittings were mostly 1.6 to 3 times too large."}, "notes": ["The gradients are for atoms at rest. Vzz is the tensor's principal value of largest size. A coupling is the size of eQVzz/h, for the isotope's tabulated quadrupole moment Q (Stone, IAEA, INDC(NDS)-0833, 2021).", "Spin–orbit coupling is left out, which can move the gradients at and beside Cm. In our tests it moved some heavy elements' by next to nothing, and Bi's in Bi₂Se₃ by over half.", "The gradients are those of the magnetic state, whose order, uneven filling of the orbitals or slight distortion can give a site a gradient or an asymmetry that the structure's symmetry forbids. Where it makes a site's atoms differ, the largest is given. An NQR line leaves out the hyperfine field of that order, which would split it.", "The remaining notes are on the crystal's structure and ground state.", "Nearly all the compounds of Cm from which the hull is built are copies of like elements' compounds, so a missing competing phase is likelier than usual.", "The gap in r²SCAN is typically 20 to 30% too narrow, by our tests.", "With spin–orbit coupling a gap in r²SCAN is usually too narrow, so it needn't be nearer the real one than the gap without.", "r²SCAN can choose the wrong magnetic order, or give one to a crystal that really has none."], "values": {"sites": {"Li": {"Vzz_1e21_V_per_m2": -0.04, "asymmetry": 0.37, "Vzz_axis": "at 29° to its shortest bond (to S)", "isotope": "7Li", "quadrupole_coupling_size_MHz": 0.039, "highest_NQR_line_MHz": 0.02}, "Cm": {"Vzz_1e21_V_per_m2": null}, "S": {"Vzz_1e21_V_per_m2": 1.51, "asymmetry": 0.27, "isotope": "33S", "quadrupole_coupling_size_MHz": 2.53, "highest_NQR_line_MHz": 1.28}}}, "structure": {"cell": {"a": 7.04, "c": 19.613}, "sites": [["Li", "18f", 0.0101, 0.3062, 0.1223], ["Cm", "6c", 0, 0, 0.3335], ["S", "18f", 0.0041, 0.3641, 0.915]], "relaxed_in": "r²SCAN", "starting_structure": "a guess, made by putting other elements into another crystal's structure, with its cell estimated from like compounds, by learned potentials and a fit to DFT's volumes"}, "ground_state": {"method": "r²SCAN", "program": "dft", "energy_above_hull_meV_per_atom": 12, "magnetic_order": "antiferromagnetic"}, "notes_on_the_results": {"notes": ["In 10²¹ V/m², Vzz comes out as −6.94 (asymmetry 0.00) at Cm. That isn't given as a value, since the f shell may be partly filled, and this calculation can't be relied on for which of its orbitals are filled."]}, "run_times": {"this_property": ["r²SCAN single point with electric field gradients (14 atoms, 162 k-points, spin-polarised): 21 s on 16 vCPUs (Intel Xeon)."]}}